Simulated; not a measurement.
{"formula": "Y6GeC2S3", "space_group": "C2/m", "property": "plasma frequency and Fermi velocity", "method": {"name": "r²SCAN", "program": "The DFT code and BoltzTraP2 26.3.1", "known_error": "In our tests on 28 metals, its plasma frequencies missed the measured ones by 13% in the median and were mostly too high, most of all in the magnets Fe and FeSn, at 1.7 and 2.6 times the measured."}, "notes": ["BoltzTraP2 interpolated the bands from 1897 irreducible k-points. The sums over the Fermi surface are at 300 K, without spin–orbit coupling. The plasma frequency is Drude's, unscreened. All electrons are taken to have one mean free path λ, which isn't calculated. Correlations that make electrons heavier are left out."], "values": {"plasma_frequency_eV": 1.78, "rms_fermi_velocity_1e5_m_per_s": 4.85, "resistivity_times_mean_free_path_1e-16_ohm_m2": 79.8, "lowest_plasma_frequency_eV": 1.59, "highest_plasma_frequency_eV": 2.06, "resistivity_times_mean_free_path_along_best_axis_1e-16_ohm_m2": 55.3, "resistivity_times_mean_free_path_along_worst_axis_1e-16_ohm_m2": 115}, "structure": {"cell": {"a": 17.002, "b": 3.801, "c": 7.888, "beta": 104.15}, "sites": [["Y", "4i", 0.1699, 0, 0.1178], ["Y", "4i", 0.1772, 0, 0.5629], ["Y", "4i", 0.4859, 0, 0.7388], ["Ge", "2a", 0, 0, 0], ["C", "4i", 0.3291, 0, 0.6585], ["S", "2c", 0, 0, 0.5], ["S", "4i", 0.3351, 0, 0.1691]], "relaxed_in": "r²SCAN", "starting_structure": "a calculated one from the Alexandria database"}, "ground_state": {"method": "r²SCAN", "program": "dft", "energy_above_hull_meV_per_atom": 62, "magnetic_order": "none"}, "notes_on_the_results": {"notes": ["The plasma frequency is 2.06 eV along b, 1.66 at 2° from c and 1.59 at 2° from the normal to the bc plane, with a root mean square of 1.78. On their own k-mesh, these sums have 0.11 states per eV and atom at the Fermi level.", "The resistivity times λ is 55.3 × 10⁻¹⁶ Ω m² along b, 92.1 along c and 115 normal to the bc plane, with a harmonic mean of 79.8."]}, "run_times": {"this_property": ["r²SCAN single point with band energies, 7 runs (12 atoms, 200 k-points): from 14 s (bands at 86 k-points) to 48 s (bands at 1,897 k-points) on 16 vCPUs (AMD EPYC), summing to 2.7 min.", "BoltzTraP2, band interpolation and Boltzmann transport, 4 runs (12 atoms, 5 bands): from 3 s (86 irreducible k-points) to 14 s (1,897 irreducible k-points) on 4 vCPUs (Intel Xeon), summing to 23 s.", "Together these used 45 vCPU-minutes."]}}